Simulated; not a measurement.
{"formula": "LaAuOSe", "space_group": "Cmme", "property": "surface energy and band edges", "of": {"face": "(1 1 1)", "termination": "half a plane of Au, with La at 0.48 Å beneath it as cut"}, "method": {"name": "r²SCAN on a slab, with HSE06 for the band edges that are marked so", "program": "dft", "known_error": "In our tests on ten faces, ionisation energies were on average 0.4 eV off in HSE06 and 0.8 in r²SCAN, and up to 1.1 and 1.7 too low (MgO), and seven faces' affinities 0.3 and 0.4 eV off on average, and up to 0.9 and 1.2; the surface energy is untested."}, "notes": ["The cut leaves half of one plane on each side, and a face that ends in a whole plane can have very different values.", "The cut breaks 9.2 La–Se (3.34 to 3.35 Å), 4.6 La–O (2.40 Å) and 2.3 Au–Se (2.49 Å) bonds per nm², besides 4.6 Au–Au (2.94 to 2.96 Å) contacts, for the two new faces together.", "The slab is bare and stoichiometric. A learned potential (PET-OMat) chose its cut and starting positions, from which r²SCAN relaxed it, with its middle held. A reconstruction may have been missed.", "The values leave out spin–orbit coupling.", "The remaining notes are on the crystal's structure and ground state.", "In our tests on compounds of Rh, Ir, Pd, Pt or Au with oxygen or a halogen, the gap in r²SCAN was typically 30 to 50% narrower than HSE06's, which may itself be too wide."], "caution": "Some of these results are doubtful; see the notes after them.", "structure": {"cell": {"a": 5.89, "b": 5.915, "c": 9.538}, "sites": [["La", "4g", 0, 0.25, 0.3747], ["Au", "4e", 0.25, 0.25, 0], ["O", "4b", 0.25, 0, 0.5], ["Se", "4g", 0, 0.25, 0.7895]], "relaxed_in": "r²SCAN", "starting_structure": "a calculated one from the Open Quantum Materials Database", "slab": {"atoms": 80, "thickness_A": 19.1, "surface_cell": {"a": 8.35, "b": 10.41, "gamma": 89.9}}}, "values": {"surface_energy_J_per_m2": 0.76, "ionisation_energy_eV": 3.38, "electron_affinity_eV": 2.24, "ionisation_energy_hse06_eV": 3.65, "electron_affinity_hse06_eV": 2.05, "gap_at_face_eV": 1.14, "tensile_surface_stress_averaged_over_directions_N_per_m": -0.3, "outer_atoms_move_out_from_slab_middle_A": {"Au": -1.11}}, "ground_state": {"method": "r²SCAN", "program": "dft", "energy_above_hull_meV_per_atom": 0, "magnetic_order": "none"}, "notes_on_the_results": {"notes": ["Relaxing forms new Au–Se bonds of 2.49 Å in place of severed ones.", "It moves Au atoms by up to 1.7 Å, so the values are of a face that has rearranged, and may no longer end as it was cut.", "The surface stress isn't converged with thickness: a thinner slab gives -0.5 N/m.", "Another cut of this face gives 0.66 J/m²."]}, "run_times": {"this_property": ["The learned potential PET-OMat, first guess at the structure, which DFT may not use (8 atoms): 9 s on 4 vCPUs (AMD EPYC).", "The learned potential PET-OMat, screening and relaxations of candidate slabs, 4 runs (at most 128 atoms): from 60 s (1 face) to 3.7 min (13 faces) on 16 vCPUs, summing to 7.1 min.", "r²SCAN relaxation in a fixed cell, 8 runs (cell with vacuum): from 19 s (32 atoms, 9 k-points, 4 steps) to 73 s (80 atoms, 4 k-points, 7 steps) on 16 vCPUs (AMD EPYC), summing to 6.1 min.", "r²SCAN single point, 13 runs: from 22 s (48 atoms, 4 k-points, cell with vacuum) to 2.1 min (48 atoms, 100 k-points, cell with vacuum) on 16 vCPUs (AMD EPYC), summing to 8.7 min.", "r²SCAN single point, 5 runs: from 14 s (8 atoms, 96 k-points) to 33 s (40 atoms, 3 k-points, cell with vacuum) on 4 vCPUs (AMD EPYC), summing to 1.9 min.", "r²SCAN single point with band energies, 4 runs (cell with vacuum): from 1.9 min (64 atoms, 8 k-points, bands at 18 k-points) to 2.9 min (80 atoms, 6 k-points, bands at 17 k-points) on 16 vCPUs (AMD EPYC), summing to 9.3 min.", "r²SCAN single point with band energies, 2 runs (8 atoms, bands at 1 k-point): 8 s (75 k-points) and 11 s (147 k-points) on 4 vCPUs (AMD EPYC).", "HSE06 single point with band energies (8 atoms, 147 k-points, bands at 6 k-points): 26 s on 16 vCPUs (AMD EPYC).", "HSE06 single point, 4 runs (cell with vacuum): from 67 s (40 atoms, 3 k-points) to 2.4 min (48 atoms, 4 k-points) on 16 vCPUs (AMD EPYC), summing to 6.6 min.", "Together these used 10 vCPU-hours.", "These runs were for 5 cuts of its faces together."]}}